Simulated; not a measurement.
{"formula": "TlAgB2Br8", "space_group": "R-3", "property": "electric field gradients and quadrupole couplings", "method": {"name": "r²SCAN+rVV10", "program": "dft", "known_error": "In our tests on 74 crystals, 83 quadrupole couplings of various elements lay typically 10% from the measured ones, and within 25% four times in five, though small ones can be far off."}, "notes": ["The gradients are for atoms at rest. Vzz is the tensor's principal value of largest size. A coupling is the size of eQVzz/h, for the isotope's tabulated quadrupole moment Q (Stone, IAEA, INDC(NDS)-0833, 2021). A site's number counts its element's sites in the structure's order.", "Spin–orbit coupling is left out, which can move the gradients at and beside Tl. In our tests it moved some heavy elements' by next to nothing, and Bi's in Bi₂Se₃ by over half.", "We haven't compared a gradient at Tl with measurement, so the known error doesn't cover it.", "The remaining notes are on the crystal's structure and ground state.", "r²SCAN+rVV10 puts Cu's and Ag's filled d levels too high, so such a compound's gap is typically 1 to 2 eV too narrow, and can close.", "With spin–orbit coupling a gap in r²SCAN+rVV10 is usually too narrow, so it needn't be nearer the real one than the gap without."], "structure": {"cell": {"a": 6.323, "c": 27.43}, "sites": [["Tl", "3a", 0, 0, 0], ["Ag", "3b", 0, 0, 0.5], ["B", "6c", 0, 0, 0.2531], ["Br", "6c", 0, 0, 0.3263], ["Br", "18f", 0.0218, 0.3141, 0.7711]], "relaxed_in": "r²SCAN+rVV10", "starting_structure": "a calculated one from the Alexandria database"}, "values": {"sites": {"Tl": {"Vzz_1e21_V_per_m2": -1.26, "asymmetry": 0.0}, "Ag": {"Vzz_1e21_V_per_m2": -1.42, "asymmetry": 0.0}, "B": {"Vzz_1e21_V_per_m2": -0.156, "asymmetry": 0.0, "isotope": "11B", "quadrupole_coupling_size_MHz": 0.153, "highest_NQR_line_MHz": 0.076}, "Br1": {"Vzz_1e21_V_per_m2": 46.8, "asymmetry": 0.0, "Vzz_axis": "along c (towards a neighbouring B)", "isotope": "79Br", "quadrupole_coupling_size_MHz": 350, "highest_NQR_line_MHz": 175}, "Br2": {"Vzz_1e21_V_per_m2": 45.8, "asymmetry": 0.34, "Vzz_axis": "towards a neighbouring B", "isotope": "79Br", "quadrupole_coupling_size_MHz": 342, "highest_NQR_line_MHz": 174}}}, "ground_state": {"method": "r²SCAN+rVV10", "program": "dft", "energy_above_hull_meV_per_atom": 10, "magnetic_order": "none"}, "notes_on_the_results": {"notes": ["By Löwdin's projections, Br1's p orbital along the axis of Vzz holds 1.40 electrons, and the two across it 1.87 each on average; Br2's p orbital along the axis of Vzz holds 1.42 electrons, and the two across it 1.89 each on average. These counts move charge from anions to cations, so they compare only between sites with like neighbours, and to about 0.03 electron. In our tests such counts followed large changes of a gradient, but not always those of about 10%."]}, "run_times": {"this_property": ["r²SCAN+rVV10 single point with electric field gradients (12 atoms, 196 k-points): 4 s on 16 vCPUs (AMD EPYC).", "r²SCAN+rVV10 single point (12 atoms, 196 k-points): 12 s on 16 vCPUs (Intel Xeon).", "Together these used 4.3 vCPU-minutes."]}}